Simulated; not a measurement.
{"formula": "Ag3RhF6", "space_group": "Fmmm", "property": "refractive index and optical absorption", "method": {"name": "r²SCAN by independent particles, moved to HSE06's gap, without excitons, local fields, phonons or spin–orbit coupling", "program": "dft"}, "notes": ["The onsets share the error of HSE06's gap. In our tests on 13 compounds of Ru, Rh or Os without moments, to which it gave under 2.3 eV, HSE06's gap was always wider than the measured one, by 0.35 eV on average.", "The remaining notes are on the crystal's structure and ground state.", "r²SCAN puts Cu's and Ag's filled d levels too high, so such a compound's gap is typically 1 to 2 eV too narrow, and can close."], "caution": "Some of these results are doubtful; see the notes after them.", "structure": {"cell": {"a": 7.036, "b": 8.325, "c": 10.3}, "sites": [["Ag", "4a", 0, 0, 0], ["Ag", "8f", 0.25, 0.25, 0.25], ["Rh", "4b", 0, 0, 0.5], ["F", "8h", 0, 0.2638, 0], ["F", "16n", 0.2004, 0, 0.3657]], "relaxed_in": "r²SCAN", "starting_structure": "a calculated one from the Alexandria database"}, "values": {"refractive_index_at_long_wavelengths": 1.81, "electronic_permittivity": 3.26, "refractive_index_at_589_nm": 1.86, "refractive_index_at_589_nm_by_polarisation": {"along a": 1.81, "along b": 1.97, "along c": 1.8}, "birefringence_at_long_wavelengths": 0.135, "birefringence_at_589_nm": 0.172, "abbe_number": null, "onset_of_direct_absorption_at_1_per_μm_eV": 3.2, "onset_above_band_gap_eV": 0.71, "onset_of_direct_absorption_at_10_per_μm_eV": 4.06, "direct_absorption_at_589_nm_per_μm": 0, "efficiency_of_an_ideal_solar_cell_0.5_μm_thick_by_direct_absorption_percent": 3.1}, "ground_state": {"method": "r²SCAN", "program": "dft", "energy_above_hull_meV_per_atom": 60, "magnetic_order": "none"}, "notes_on_the_results": {"notes": ["The shift to HSE06's gap, of 1.62 eV, is probably set by d or f levels. It would then be false for the other transitions, and this spectrum far from the real one.", "Every transition is moved up by 1.62 eV, which makes the least direct gap 2.61 eV, as in HSE06. The band gap in HSE06 is 2.48 eV, and without phonons nothing is absorbed between the two.", "The transition across r²SCAN's least direct gap, at Γ, is forbidden or nearly so: its Kane energy 2|p|²/m is under 0.01 eV. No transition at that point up to 3.0 eV higher has a mean Kane energy of 1 eV.", "Direct absorption that is under 1 per μm, but can still matter in a thick piece, begins at the least direct gap of 2.61 eV.", "Some polarisation reaches 1 per μm at 3.03 eV, and at 3.58 eV all of them do, a spread of 0.55 eV. By axis, it is first reached at 3.58 eV along a, 3.18 eV along b and 3.03 eV along c.", "Up to 10 eV, the mean ε₂, smoothed by 0.1 eV, has peaks of 2.7 at 4.6 eV, 3.4 at 7.9 eV, 2.9 at 8.8 eV and 2.7 at 9.5 eV.", "The mean index rises by 0.0487 from 656 to 486 nm, for an Abbe number of 17.7, which doesn't count, since the crystal absorbs at or near those wavelengths.", "Sunlight (AM1.5G) offers 6.4 mA/cm² above the band gap of 2.48 eV, of which a film 500 nm thick on a mirror, with no reflection at its front, absorbs 1.6 by direct transitions. With only the radiative loss of a perfect absorber with that gap, a film's efficiency would be 3.1%. That is as uncertain as the absorption near the edge.", "The shift exceeds the gap that it corrects, so the strength of the absorption near the edge is uncertain.", "The remaining notes are on the crystal's structure and ground state.", "The crystal lies 60 meV per atom above another structure of this formula, one built by analogy with a form of Rb₃RhF₆, in space group P2_1/c."], "on_the_method": {"known_error": "In our test on pyrite, in which so large a shift was set by d levels, this method put the edge of absorption over 1 eV too high."}}, "run_times": {"this_property": ["HSE06 single point with band energies (10 atoms, 5×5×5 k-mesh, bands at 5 k-points): 22 s on 16 vCPUs (AMD EPYC).", "r²SCAN single point with independent-particle optics (10 atoms, 200 k-points, 100-point k-mesh for the optics, 96 bands, k·p interpolation between the k-points): 53 s on 4 vCPUs (AMD EPYC).", "r²SCAN single point with independent-particle optics (10 atoms, 200 k-points, 1 k-point for the optics, 19 empty bands): 18 s on 4 vCPUs (AMD EPYC).", "Together these used 11 vCPU-minutes."]}}